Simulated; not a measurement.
{"formula": "La2Ni3", "space_group": "Cmce", "property": "optical response and colour of a metal", "method": {"name": "r²SCAN", "program": "dft", "known_error": "In our tests on 21 metals, its reflectance near 633 nm missed the measured one by 4 percentage points in the median, but by 19 to 28 in copper, TiN and AuAl₂, and in an earlier test by 38 in VN."}, "notes": ["The spectrum is that of independent particles, without local fields or spin–orbit coupling. The free electrons' damping isn't calculated, but taken as 0.1 eV. The transitions between bands are smeared by 0.1 eV, and their lifetimes, which would smooth peaks and dips, are left out.", "A reflectance is a flat surface's at normal incidence, and the colour is that of its mirror reflection in daylight. They and ε are means over polarisations. The film is free-standing and has that mean ε, and the sunlight is AM1.5G. The sphere is far smaller than the wavelength, and a value for a range is a mean over photon energy.", "r²SCAN misplaces the f levels of La, so the transitions from or to them are unreliable.", "The lowest plasmon is taken as the first energy at which ε₁ rises through zero with an ε₂ under 2, or under 5 if that zero is sharp. The strongest peak of energy loss can lie far higher. Over 8 eV ε₁ often grazes zero, so the plasmon can be many eV wide, and another zero could have counted. Its energy hasn't been tested against measurement."], "structure": {"cell": {"a": 4.962, "b": 9.614, "c": 7.947}, "sites": [["La", "8f", 0, 0.154, 0.4052], ["Ni", "4a", 0, 0, 0], ["Ni", "8e", 0.25, 0.4114, 0.25]], "relaxed_in": "r²SCAN", "starting_structure": "a measured one from the Crystallography Open Database"}, "values": {"unscreened_plasma_energy_of_free_electrons_eV": 2.89, "least_unscreened_plasma_energy_over_polarisations_eV": 2.7, "polarisation_of_plasmon_and_onset": "along a", "lowest_plasmon_eV": 9.24, "interband_onset_eV": null, "reflectance_percent": {"450 nm": 55, "550 nm": 58, "633 nm": 60, "650 nm": 61}, "permittivity_at_633_nm": {"ε1": -2.8, "ε2": 26}, "interband_ε2": {"0.5 eV": 76, "0.75 eV": 54, "1 eV": 35, "1.25 eV": 37, "1.5 eV": 31, "2 eV": 25, "3 eV": 16, "5 eV": 6.7}, "plasmonic_quality_−ε1/ε2_at_633_nm": 0.11, "colour_CIELAB": {"L*": 81, "a*": 1, "b*": 3, "C*": 3}, "sunlight_absorbed_by_an_opaque_piece_percent": 40, "daylight_through_a_10_nm_film_percent": 19, "width_of_hyperbolic_range_eV": 0.0, "absorption_of_a_small_sphere_in_water_um2_per_um3": {"400 to 700 nm": 13, "700 to 1350 nm": 4.1}, "mean_interband_ε2_from_800_to_2500_nm": 43}, "ground_state": {"method": "r²SCAN", "program": "dft", "energy_above_hull_meV_per_atom": 3, "magnetic_order": "none"}, "notes_on_the_results": {"notes": ["The free electrons' plasma energy is 2.89 eV (3.0 along a, 2.7 along b and 2.9 along c). The plasmon is given for light polarised along a, where the crystal conducts best. That polarisation's ε₁ first rises through zero at 1.05 eV, but with an ε₂ of 38 that is too damped to count as a plasmon. The lowest zero that is sharp, or has little loss, is the plasmon at 9.24 eV.", "For light polarised along a, the ε₂ of the transitions between bands is already over 1 at 0.3 eV, the lowest energy that is looked at, so no onset is given. A clear window, in which it stays under 1 just above the plasmon, is looked for only where the plasmon lies under 5 eV.", "At 633 nm, by axis, ε is −5.3 + 26i along a, 2.6 + 29i along b and −5.8 + 23i along c. Depending on the polarisation, it reflects 62% along a, 58% along b and 61% along c, a contrast of 4 points.", "The absorption of a small sphere of it in water has no strong, clear peak between 0.5 and 5 eV, but rises to 77 μm² per μm³ by 5 eV. The sphere's plasmon needs ε₁ near −3.5 and a small ε₂.", "From 1.26 eV to 2.11 eV, ε₁ is negative for one polarisation and positive for another, and that is the widest of several such stretches. But to count as hyperbolic it has to be larger in size than ε₂ in both, and no such range is 0.05 eV wide. Within that stretch it comes nearest at 1.40 eV, where ε is −1.9 + 34i along a, 12 + 33i along b and −5.5 + 33i along c."]}, "run_times": {"this_property": ["r²SCAN single point with independent-particle optics (10 atoms, 400 k-points, 134 empty bands): 21 min on 4 vCPUs (AMD EPYC)."]}}